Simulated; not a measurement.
{"formula": "Ba2CaWO6", "space_group": "I4/m", "property": "point defect", "of": {"defect": "K on Ba's site"}, "method": {"name": "DD-RSH-CAM supercell at one k-point, with the atoms held where r²SCAN left them after a search in PBEsol, and corrected for its size", "program": "VASP 6.6.1, with our DFT code for the band gap and the permittivities, and pydefect 0.10.1 for the correction", "known_error": "Four deep acceptors' levels were 0.4 to 1.2 eV deeper than measured."}, "notes": ["Charges from +1 to −1 were calculated, in a supercell of 60 atoms whose images lie 10.3 Å apart. There, at one mean-value k-point, away from Γ, VASP relaxed nine defect structures with PBEsol, and then, with r²SCAN, the best at each charge that the defect held. A relaxation stops, often at its first step in the second functional, once it is predicted to gain under 4 meV more in the first or 8 meV in the second, and that gain is counted. One that runs out of steps may have up to 50 meV left. The size correction (after Kumagai and Oba) uses a static permittivity of 24 to 27 by axis.", "This K has no valence electron left to give once the defect's charge is −1, so at +1 the further holes are on the host's atoms. Only the nearest neighbours are listed, so longer bonds may be left out.", "The remaining notes are on the crystal's structure and ground state.", "In a wide-gap oxide of Ti, V, Nb, Ta, Mo or W, the gap in r²SCAN is typically 0 to 15% below the measured edge of absorption, by our tests."], "caution": "Some of these results are doubtful; see the notes after them.", "values": {"host_band_gap_eV": 5.58, "stable_charges": [1, 0, -1], "transition_levels": [{"charges": "+1/0", "above_valence_band_eV": 1.69, "below_conduction_band_eV": 3.89}, {"charges": "0/-1", "above_valence_band_eV": 1.83, "below_conduction_band_eV": 3.75}]}, "structure": {"cell": {"a": 5.928, "c": 8.44}, "sites": [["Ba", "4d", 0, 0.5, 0.25], ["Ca", "2a", 0, 0, 0], ["W", "2b", 0, 0, 0.5], ["O", "4e", 0, 0, 0.2716], ["O", "8h", 0.2442, 0.2998, 0]], "relaxed_in": "r²SCAN", "starting_structure": "a measured one from the Crystallography Open Database"}, "ground_state": {"method": "r²SCAN", "program": "our DFT code", "energy_above_hull_meV_per_atom": 0, "magnetic_order": "none"}, "notes_on_the_results": {"notes": ["VASP then ran DD-RSH-CAM on three of the defect's structures and on the perfect cell, with the atoms held. Those are the states that were stable in r²SCAN or might become so, and the hybrid hasn't tested any other charge. The valence-band top is the perfect cell's highest level, moved by r²SCAN's step from its k-point to the true top, and the gap of 5.6 eV is DD-RSH-CAM's by our DFT code. These values leave out spin–orbit coupling, which narrows the ground state's gap by 0.02 eV. DD-RSH-CAM's share of exact exchange falls from 100% at short range to 24% at long range, which is the inverse of the crystal's electronic permittivity, and is half way between at 0.3 Å. Where a band edge is made of d levels whose shell isn't full, DD-RSH-CAM's gap can be far too wide: by 1 to 3 eV in the monoxides from MnO to NiO (Liu et al., 2020, J. Phys.: Condens. Matter 32, 015502). In our tests it is 0.7 eV too wide in TiO₂, whose shell is empty, and in LiCoO₂, whose cobalt has no moment, it is 6.5 eV where HSE06 gives 4.2.", "As the Fermi level rises through the gap, the defect's charge goes from +1 to 0, then −1. (+1/0) lies 1.69 eV above the valence-band top and 3.89 eV below the conduction-band bottom. (0/−1) lies 1.83 eV above the valence-band top and 3.75 eV below the conduction-band bottom.", "Counting from the valence-band top, the study from r²SCAN's energies, in HSE06's gap of 4.3 eV, has (+1/0) unsettled at 0.44 eV; (0/−1) at 0.96 eV. That puts (0/−1) 3.36 eV below HSE06's conduction-band bottom. That study's energy at a charge of 0 isn't plain r²SCAN's, whose self-interaction tends to spread a carrier. The trapped hole's energy is taken from its orbital, as calculated in the same structure without that carrier.", "At a charge of −1, it has 12 O at 2.93 to 3.17 Å, where Ba had 12 O at 2.82 to 3.15 Å. At a charge of 0, with one unpaired electron and 87% of the atoms' spin on two O, it has 12 O at 2.88 to 3.21 Å, where Ba had 12 O at 2.82 to 3.15 Å. At a charge of +1, it has 12 O at 2.67 to 3.31 Å, where Ba had 12 O at 2.82 to 3.15 Å, and lies 0.3 Å off the site, and 2 O atoms have moved 0.7 Å towards the defect's site, and two O have formed a bond of 1.51 Å.", "At a charge of +1, DD-RSH-CAM leaves a force of 0.8 eV/Å, net of any in the perfect cell, on an atom, so that state might gain up to some tenths of an eV by relaxing. With self-interaction taken out, the study in r²SCAN traps a hole 0.96 eV from the valence-band top, at a charge of 0. Methods can differ by half an eV or more on such a carrier, even on one structure.", "The charge 0 is stable by only 0.07 eV, which is within this method's error, so it may not be stable at all. In the study in r²SCAN, the last hole at a charge of +1 is bound hardly more deeply, if at all, than one that traps itself in the perfect crystal, which gains 0.68 eV with its self-interaction avoided. So it may belong or pass to the host, and that charge may not be stable."]}, "run_times": {"this_property": ["Our DFT code, r²SCAN DFPT permittivity and Born charges with their ground state (10 atoms, 4×4×4 k-mesh, further k-points of its own for the field's response): 8 s on 16 vCPUs (AMD EPYC).", "Our DFT code, RPA@r²SCAN dielectric matrix at one q-point with its ground state (10 atoms, 4 k-points, 1,331 empty bands, 150 eV screening cutoff): 17 s on 16 vCPUs (AMD EPYC).", "Our DFT code, DD-RSH-CAM single point (10 atoms, 4×4×4 k-mesh): 26 s on 16 vCPUs (AMD EPYC).", "Our DFT code, DD-RSH-CAM's screened stand-in single point with band energies (10 atoms, 4×4×4 k-mesh, bands at 1 k-point): 30 s on 16 vCPUs (AMD EPYC).", "Our DFT code, HSE06 single point with band energies (10 atoms, 4×4×4 k-mesh, bands at 1 k-point): 28 s on 16 vCPUs (AMD EPYC).", "Our DFT code, r²SCAN single point with band energies (10 atoms, 5×5×5 k-mesh, bands at 4 k-points): 5 s on 4 vCPUs (AMD EPYC).", "Our DFT code, r²SCAN DFPT Γ-point phonons, permittivity and Born charges with their ground state (10 atoms, 4×4×4 k-mesh, further k-points of its own for the field's response): 15 s on 16 vCPUs (AMD EPYC).", "pydefect, finite-size charge corrections, 19 runs: 2 to 3 s each on 4 vCPUs, summing to 42 s.", "Its runs, timed or not, include those on the perfect crystal, and the semilocal search for the defect's structures."]}}